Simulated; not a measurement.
{"formula": "W2Mo3", "space_group": "I4/mmm", "property": "orbital make-up of the electronic states", "method": {"name": "r²SCAN, with Löwdin's projections of the states", "program": "our DFT code", "known_error": "In our tests on 61 crystals, our DFT code and VASP agreed within 0.05 eV on a centre and 1 point on a share nine times in ten, but another choice of orbitals often changes a share by 10 to 60% of itself, and typically moves a centre by 0.1 eV, or by 0.3 for an early metal's d and 0.7 for a metal's p."}, "notes": ["Our DFT code projects the states on free atoms' orbitals, made orthogonal by Löwdin's method, and our own script averages over energy, so counts and shares are approximate.", "A shell's centre is the mean energy of the middle 80% of its filled states, over all its element's atoms, and its marks are the means around their 10% and 90% points. Its count includes its share of the bonds, so a formally empty shell has one too.", "Energies are from the Fermi level, and states are counted down to −17 eV. A shell may have gaps between its marks, so its centre is a mean and needn't be a level. Weight in a distant band can pull a mark far out, and the centre too.", "Densities of states are of both spins, and are converged to about 5%, except beside narrow peaks and in dips. Those at the Fermi level are averaged over about 0.1 eV, so beside a steep edge they take in its tail.", "The rest of the states lies in shells that aren't named, such as most elements' outer s, or in no orbital, as between the atoms. Most metals' empty p shells aren't projected on, so their neighbours' counts and shares take in part of that weight.", "These states are calculated without spin–orbit coupling, which would split W 5d."], "structure": {"cell": {"a": 3.158, "c": 15.782}, "sites": [["W", "4e", 0, 0, 0.3998], ["Mo", "2a", 0, 0, 0], ["Mo", "4e", 0, 0, 0.2]], "relaxed_in": "r²SCAN", "starting_structure": "a calculated one from the Alexandria database"}, "values": {"filled_shells": {"W 5d": {"electrons_per_atom": 4.8, "centre_eV": -3.13, "lower_mark_eV": -5.1, "upper_mark_eV": -1.2}, "Mo 4d": {"electrons_per_atom": 5.2, "centre_eV": -3.08, "lower_mark_eV": -5.1, "upper_mark_eV": -1.2}}, "states_at_the_fermi_level_per_eV_per_atom": 0.5, "mean_states_per_eV_per_atom_in_ranges_from_the_fermi_level": {"−1.5 to 0 eV": 0.5, "−0.3 to 0 eV": 0.43, "0 to 0.3 eV": 0.56, "0 to 1.5 eV": 0.82}, "shares_at_the_fermi_level_percent": {"Mo 4d": 53, "W 5d": 33, "the rest": 13}, "states_at_the_fermi_level_per_eV_per_atom_of_its_element": {"W 5d": 0.41, "Mo 4d": 0.44}}, "ground_state": {"method": "r²SCAN", "program": "our DFT code", "energy_above_hull_meV_per_atom": 4, "magnetic_order": "none"}, "notes_on_the_results": {"notes": ["Within 1.5 eV of the Fermi level the density of states, per eV and atom and averaged over about 0.1 eV, is highest (1.14) at the upper end of that range. Within 1.5 eV of the Fermi level it is lowest (0.34) at −0.55 eV."]}, "run_times": {"this_property": ["Our DFT code, r²SCAN single point with density of states (5 atoms, 11×11×11 k-mesh, 21×21×21 k-mesh for the density of states): 16 s on 16 vCPUs (AMD EPYC)."]}}